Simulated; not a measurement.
{"formula": "Y2O3", "space_group": "C2/m", "property": "point defect", "of": {"defect": "Hf on Y's site", "site": ["Y", "4i", 0.4671, 0, 0.1866]}, "method": {"name": "r²SCAN supercell at one k-point, searched from several starting structures in PBEsol, relaxed in VASP, given its energies by single points in our DFT code, corrected for its size, and set against HSE06's band edges", "program": "VASP 6.6.1 for the supercells' structures, with our DFT code for their energies, our DFT code for the band edges and the permittivity, and pydefect 0.10.1 for the correction", "known_error": "Twenty donors' levels were 0.15 eV from measured ones on average, but the seven deeper than 0.1 eV were 0.4 off and the worst 1.4; formation energies were 0.5 eV off for Schottky and Frenkel pairs, nearly all in halides, and a like calculation of neutral oxygen vacancies was 0.8 eV off. All those tests but the oxygen vacancies' had VASP's energies for the supercells, and not our DFT code's. The cells weren't relaxed again in our DFT code, which would usually change the energies only slightly."}, "notes": ["Where Hf has a partly filled d or f shell, its levels are less sure, since r²SCAN misplaces such a shell.", "The remaining notes are on the crystal's structure and ground state.", "A real form can lie above another if it is made at high pressure or temperature. DFT can also misrank two forms, as r²SCAN puts rutile above anatase, and hcp Co above bcc.", "The gap in r²SCAN is typically 20 to 30% too narrow, by our tests."], "caution": "Some of these results are doubtful; see the notes after them.", "values": {"host_band_gap_eV": 5.61, "stable_charges": null, "transition_levels": [{"charges": "+1/0", "above_valence_band_eV": null, "below_conduction_band_eV": null}], "formation_energy_with_fermi_level_at_valence_band_top_eV": {"+1": -4.12, "0": null}, "formation_energy_with_fermi_level_in_mid_gap_eV": -1.32, "growth_for_these_energies": {"favours_the_defect": "most", "chemical_potentials_from_elements_at_0_K_eV": {"Hf": -0.4, "Y": -1.08}, "in_equilibrium_with": ["solid Y₁₅HfO₂₄ (structure by analogy)"]}}, "structure": {"cell": {"a": 13.947, "b": 3.489, "c": 8.613, "beta": 100.2}, "sites": [["Y", "4i", 0.1353, 0, 0.4875], ["Y", "4i", 0.1906, 0, 0.137], ["Y", "4i", 0.4671, 0, 0.1866], ["O", "2a", 0, 0, 0], ["O", "4i", 0.0291, 0, 0.6569], ["O", "4i", 0.2934, 0, 0.3767], ["O", "4i", 0.3254, 0, 0.0302], ["O", "4i", 0.3724, 0, 0.7177]], "relaxed_in": "r²SCAN", "starting_structure": "a calculated one from the Materials Project"}, "ground_state": {"method": "r²SCAN", "program": "our DFT code", "energy_above_hull_meV_per_atom": 34, "magnetic_order": "none"}, "notes_on_the_results": {"notes": ["Charges from +1 to −1 were calculated, in a supercell of 75 atoms whose images lie 10.2 Å apart. There, at one mean-value k-point, away from Γ, VASP relaxed eleven defect structures with PBEsol, and then, with r²SCAN, the best at each charge that the defect held. A relaxation stops, often at its first step in the second functional, once it is predicted to gain under 4 meV more in the first or 8 meV in the second, and that gain is counted. One that runs out of steps may have up to 50 meV left. The size correction (after Kumagai and Oba) uses a static permittivity of 17 to 26 by axis. Of three sites it is on the one that is lowest at a charge of +1, by 0.37 and 0.49 eV in PBEsol. Its other charges were started only there, and on another site its levels may differ.", "Aligned by the mean electrostatic potential, HSE06's valence-band top lies 0.74 eV below r²SCAN's, and its conduction-band bottom 0.27 eV above r²SCAN's, whose gap is 4.59 eV with the supercell's settings. Unless it is said below, a deep level stays put while those edges move, so its depth changes by that edge's shift.", "The formation energies and levels are from single points in our DFT code with r²SCAN, at the same k-point, on the structures that VASP relaxed: the perfect cell's and the defect's at charges of +1, 0 and −1. The elements' energies are our DFT code's too, as the chemical potentials are. The structures, the spins, the orbitals that decide which states count and the trapped electron's binding are VASP's. So are r²SCAN's own gap and band edges above.", "The level (+1/0) isn't settled: at a charge of 0, the search for a trapped electron found only one that has at most a quarter of its orbital on any one atom, and whose depth this method can't give. Whatever that state's energy, the charges +1 and −1 cross 5.17 eV above the valence-band top and 0.44 eV below the conduction-band bottom, so the donor level is at least that deep.", "At a charge of +1, it has 6 O at 2.04 to 2.24 Å, where Y had 6 O at 2.19 to 2.47 Å. At a charge of −1, it has 6 O at 1.99 to 2.23 Å, where Y had 6 O at 2.19 to 2.47 Å.", "These further numbers aren't settled. A state at a charge of 0 isn't counted, since a carrier might trap itself more deeply. If it is counted, then by r²SCAN's own states, at +1, 0 and −1, (+1/0) lies 0.51 eV below the conduction-band bottom, and (0/−1) lies 0.37 eV below the conduction-band bottom. At a charge of 0 the search for a trapped electron found one that is bound by 0.70 eV, but only 15% of it lies on its leading atom. The distortion that traps the electron costs 1.06 eV, so that its light would peak at 3.85 eV.", "Whether a charge more negative than 0 is stable isn't known, since that turns on an energy that this method can't give.", "These numbers aren't settled, and are only for information. The charges that came out stable are +1 and −1. With the Fermi level at the valence-band top, the formation energy came out at 1.45 eV or less at a charge of 0 and 6.21 eV at −1. A bound isn't a run's energy, but that of the next charge with a weakly bound carrier added. Counted from the valence-band top, the runs put the level (+1/−1) at 5.17 eV.", "O₂ is taken as no richer than at 1000 K and 1 bar, and all else is at 0 K. With the Fermi level less than 4.12 eV above the valence-band top its energy is below zero, so it would form until it had pushed the Fermi level back.", "Only the nearest neighbours are listed, so longer bonds may be left out. HSE06 often makes so wide a gap too narrow, by a few tenths of an eV or, in the widest, by over 2 eV, so levels may lie further from one edge or both than is given, and one just inside the true gap may be missed. The edges' error also passes into the formation energies of charged states, and of those with a shallow or localised carrier.", "The remaining notes are on the crystal's structure and ground state.", "The crystal lies 34 meV per atom above another structure of this formula, a measured one (COD 1513300) in space group Ia-3."]}, "run_times": {"this_property": ["Our DFT code, r²SCAN single point, 5 runs: from 8 s (15 atoms, 60 k-points) to 2.9 min (75 atoms, 1 k-point, spin-polarised) on 4 vCPUs, summing to 5.4 min.", "Our DFT code, HSE06 single point with band energies (15 atoms, 36 k-points, bands at 3 k-points): 51 s on 16 vCPUs (AMD EPYC).", "Our DFT code, r²SCAN single point with band energies (15 atoms, 108 k-points, bands at 4 k-points): 9 s on 4 vCPUs (AMD EPYC).", "Our DFT code, r²SCAN DFPT Γ-point phonons, permittivity and Born charges with their ground state (15 atoms, 60 k-points, further k-points of its own for the field's response): 31 s on 16 vCPUs (Intel Xeon).", "pydefect, finite-size charge corrections, 19 runs: 2 to 3 s each on 4 vCPUs, summing to 41 s.", "Its runs, timed or not, include those on the perfect crystal, and any on an element, but not those behind its hull of competing phases."]}}